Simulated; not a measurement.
{"formula": "KGaUCl6", "space_group": "P-31c", "property": "magnetic ordering temperature, exchange couplings and magnons", "method": {"name": "r²SCAN+U (U = 1 eV on uranium) fit to collinear orders' energies, with a classical Monte Carlo", "program": "The DFT code and UppASD 6.0.2", "known_error": "Our tests had too few crystals with such spins to give its error."}, "notes": ["These values belong to the calculated collinear order, which may well not be the real one, and another order would have others.", "The couplings are from the energies of collinear orders, with the relaxed crystal held. 9 runs were made, in cells of up to 36 atoms. The k-meshes have 9 to 18 points.", "The remaining notes are on the crystal's structure and ground state.", "The ground state's moments on uranium are the spins alone, without the orbital moments that spin–orbit coupling brings. The real moments on uranium, and their order, may be quite different, or they may vanish.", "In our tests on UO₂, CeO₂ and CeF₃, the gap in r²SCAN+U was about 1 to 3 eV too narrow (against the measured gaps in Chen and Kaltsoyannis, J. Phys. Chem. C 126, 11426, 2022; Lukens et al., Chemical Science, 2023; and Itoh et al., Journal of Luminescence, 2009).", "With spin–orbit coupling a gap in r²SCAN+U is usually too narrow, so it needn't be nearer the real one than the gap without.", "r²SCAN+U can choose the wrong magnetic order, or give one to a crystal that really has none."], "caution": "Some of these results are doubtful; see the notes after them.", "structure": {"cell": {"a": 7.425, "c": 12.717}, "sites": [["K", "2b", 0, 0, 0], ["Ga", "2c", "1/3", "2/3", 0.25], ["U", "2d", "2/3", "1/3", 0.25], ["Cl", "12i", 0.0359, 0.3801, 0.6316]], "relaxed_in": "r²SCAN+U (U = 1 eV on uranium)", "starting_structure": "a calculated one from the Alexandria database"}, "values": {"curie_temperature_K": null}, "ground_state": {"method": "r²SCAN+U", "program": "dft", "energy_above_hull_meV_per_atom": 118, "magnetic_order": "ferromagnetic", "kind_of_order_is_decided_in_this_method": false}, "notes_on_the_results": {"notes": ["The fit is too poor for any of the figures below to be given as a value. Such a misfit comes from couplings of more than two spins, from orbitals that are filled differently in different orders, or from longer couplings than could be fitted.", "They are fitted to E = −Σ J e·e over pairs of unit vectors, so a positive J favours parallel spins. There are 2 couplings, out to 7.7 Å, which take in those of longer bonds. Of the couplings, 1 is too small to tell from none, and taken as none. The fit misses the energies by 0.00 meV per spin, where those energies span 0.01 meV per spin. The spins are U 2.0 μB, by the orders' net moments. Spin–orbit coupling is left out, and the functional describes the f moments of U badly, so what follows may be far from the truth.", "No coupling reaches 0.01 meV, so its spins are as good as free, and there are no values.", "The remaining notes are on the crystal's structure and ground state.", "The magnetic order is undecided, since the lowest states are too close to rank with confidence. The spins lie 7.4 Å or more apart and hardly couple, so they would be paramagnetic at all but the lowest temperatures."]}, "run_times": {"this_property": ["r²SCAN+U single point, 2 runs (18 atoms, 18 k-points, spin-polarised): 61 to 93 s each on 4 vCPUs (Intel Xeon).", "r²SCAN+U single point, 7 runs (36 atoms, spin-polarised): from 27 s (9 k-points) to 55 s (12 k-points) on 16 vCPUs (Intel Xeon), summing to 5.0 min.", "Together these used 90 vCPU-minutes."]}}